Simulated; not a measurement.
{"formula": "Co4Ir5", "space_group": "I4/mmm", "property": "plasma frequency and Fermi velocity", "method": {"name": "r²SCAN", "program": "The DFT code and BoltzTraP2 26.3.1", "known_error": "In our tests on 28 metals, its plasma frequencies missed the measured ones by 13% in the median and were mostly too high, most of all in the magnets Fe and FeSn, at 1.7 and 2.6 times the measured."}, "notes": ["BoltzTraP2 interpolated the bands from 16467 irreducible k-points. The sums over the Fermi surface are at 300 K, without spin–orbit coupling, averaged over magnetic domains. The plasma frequency is Drude's, unscreened. All electrons are taken to have one mean free path λ, which isn't calculated. Correlations that make electrons heavier are left out.", "These are the figures of the magnetic order that is given, and can change much with that order.", "The remaining notes are on the crystal's structure and ground state.", "r²SCAN puts the magnetic metals Cr, Fe and Co too low in energy beside many of their compounds, so one that has been made can seem unstable, most of all where that element is among its competing phases.", "r²SCAN can give a metal moments that are too large, or that the real one lacks, and can choose the wrong order."], "caution": "The crystal's structure or ground state is in some doubt; see the notes after the results.", "structure": {"cell": {"a": 7.874, "c": 3.767}, "sites": [["Co", "8i", 0.3354, 0, 0], ["Ir", "2a", 0, 0, 0], ["Ir", "8h", 0.3317, 0.3317, 0]], "relaxed_in": "r²SCAN", "starting_structure": "a calculated one from the Alexandria database"}, "values": {"plasma_frequency_eV": 2.98, "rms_fermi_velocity_1e5_m_per_s": 2.02, "resistivity_times_mean_free_path_1e-16_ohm_m2": 12.4, "lowest_plasma_frequency_eV": 2.65, "highest_plasma_frequency_eV": 3.55, "resistivity_times_mean_free_path_along_best_axis_1e-16_ohm_m2": 9.11, "resistivity_times_mean_free_path_along_worst_axis_1e-16_ohm_m2": 15.2}, "ground_state": {"method": "r²SCAN", "program": "dft", "energy_above_hull_meV_per_atom": 86, "magnetic_order": "antiferromagnetic"}, "notes_on_the_results": {"notes": ["The plasma frequency is 2.65 eV in the ab plane and 3.55 along c, with a root mean square of 2.98. On their own k-mesh, these sums have 1.08 states per eV and atom at the Fermi level.", "The resistivity times λ is 15.2 × 10⁻¹⁶ Ω m² in the ab plane and 9.11 along c, with a harmonic mean of 12.4.", "The remaining notes are on the crystal's structure and ground state.", "In its magnetic order, a distortion strains the crystal by up to 0.5% and shifts atoms by up to 0.04 Å, which is averaged out in the structure that is given."]}, "run_times": {"this_property": ["r²SCAN single point with band energies, 107 runs (18 atoms, 648 k-points, spin-polarised): from 64 s (bands at 68 k-points) to 3.9 min (bands at 311 k-points) on 16 vCPUs, summing to 3.5 h.", "BoltzTraP2, band interpolation and Boltzmann transport, 5 runs (18 atoms): from 6 s (30 bands, 68 irreducible k-points) to 56 s (32 bands, 2,742 irreducible k-points) on 4 vCPUs (AMD EPYC), summing to 92 s.", "BoltzTraP2, band interpolation and Boltzmann transport, 2 runs (18 atoms, 32 bands): 4.9 min (7,684 irreducible k-points) and 20 min (16,467 irreducible k-points) on 32 vCPUs.", "Together these used 69 vCPU-hours."]}}